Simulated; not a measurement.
{"formula": "CsYBeSe3", "space_group": "Cmcm", "property": "relaxed structure and formation energy", "method": {"name": "r²SCAN+rVV10", "program": "dft"}, "notes": ["A learned potential took the relaxation's first steps, and DFT finished it. No distortion of lower symmetry was looked for, except any that an order of spins or orbitals brings, so the crystal may be unstable against one.", "The hull is built from a list of measured and predicted phases of these elements, in the same method. Most of those were relaxed by a learned potential and then loosely by DFT, which in a few left the potential's cell as it was.", "In our tests the cohesive energies of 22 transition metals missed by 0.4 eV per atom on average, and a compound carries its elements' errors in proportion.", "A label such as Se1 counts that element's sites, in the structure's order.", "The formation energy is relative to bcc Cs, hcp Y (ferromagnetic in r²SCAN+rVV10, unlike the real metal; the moments lower that metal by about 40 meV per Y atom), hcp Be and trigonal Se.", "Our list of phases has no other structure of this formula, so none was compared.", "The gap in r²SCAN+rVV10 is typically 20 to 30% too narrow, by our tests."], "values": {"formation_energy_eV_per_atom": -1.66, "energy_above_hull_meV_per_atom": 18, "cohesive_energy_eV_per_atom": 4.51, "band_gap_eV": 2.47, "gap_is_direct": false, "least_direct_gap_eV": 2.56, "density_g_per_cm3": 4.53, "volume_Å3_per_atom": 28.58, "magnetic_order": "none", "dimensions_of_bonding": 3, "is_polar": false, "nearest_neighbours_Å": {"Be–Se": 2.23, "Y–Se": 2.8, "Cs–Se": 3.6}, "neighbours": {"Cs": "8 Se (2 at 3.60, 4 at 3.61 and 2 at 3.98 Å)", "Y": "6 Se (2 at 2.80 and 4 at 2.84 Å) [YSe₆ octahedron, angles 84 to 96°]", "Be": "4 Se (2 at 2.23 and 2 at 2.46 Å) [BeSe₄ tetrahedron, uneven bonds, angles 108 to 117°]", "Se1": "2 Be at 2.46 Å (110° apart), 2 Y at 2.80 Å and 2 Cs at 3.60 Å", "Se2": "1 Be at 2.23 Å, 2 Y at 2.84 Å and 3 Cs (2 at 3.61 and 1 at 3.98 Å)"}, "shortest_distances_of_other_pairs_Å": {"Y–Be": 3.43}, "lowest_mixture_of_other_formulas": [{"formula": "CsYSe2", "space_group": "R-3m", "share_of_atoms": 0.667, "formation_energy_eV_per_atom": -2.045, "structure_is_by_analogy": true}, {"formula": "BeSe", "space_group": "F-43m", "share_of_atoms": 0.333, "formation_energy_eV_per_atom": -0.943, "structure_is_from": "the Materials Project"}], "energy_above_that_mixture_meV_per_atom": 18}, "structure": {"cell": {"a": 4.027, "b": 15.787, "c": 10.791}, "sites": [["Cs", "4c", 0, 0.2633, 0.25], ["Y", "4a", 0, 0, 0], ["Be", "4c", 0, 0.5421, 0.25], ["Se", "4c", 0, 0.9526, 0.25], ["Se", "8f", 0, 0.3839, 0.5743]], "relaxed_in": "r²SCAN+rVV10", "before_relaxation": {"source": "a calculated one, made by putting other elements into a structure from the Materials Project or the Crystallography Open Database and relaxing it with the learned potential PET-OMat", "space_group": "Cmcm", "cell": {"a": 4.079, "b": 16.057, "c": 10.921}, "sites": [["Cs", "4c", 0, 0.2607, 0.25], ["Y", "4a", 0, 0, 0], ["Be", "4c", 0, 0.5383, 0.25], ["Se", "4c", 0, 0.9512, 0.25], ["Se", "8f", 0, 0.387, 0.5766]]}}, "notes_on_the_results": {"notes": ["Through its 6 Se, Y shares edges with 2 Y and 4 Be, and corners with 2 Y (Y–Se–Y 149°). Through its 4 Se, Be shares edges with 4 Y, and corners with 2 Be (Be–Se–Be 110°). That count leaves out Cs.", "No moments survive from a start with parallel spins.", "The band gap is indirect, from Γ to the zone-boundary point k = (0, 1, 0). The least direct gap lies at the zone-boundary point k = (0, 1, 0). Here k is in the reciprocal axes of the conventional cell."], "on_the_method": {"known_error": "On compounds with a large volume per atom in our tests, it missed measured formation enthalpies by 0.06 eV per atom and volumes by 1.7% on average. Its competing phases and elements may have used any of our builds. Put on one zero, their energies agreed within 0.13 meV per atom in nine of ten, but about one magnetic run in fifty ended in another state."}}, "run_times": {"relaxation_and_ground_state": ["r²SCAN+rVV10 single point, 2 runs (12 atoms): 20 s (120 k-points) and 25 s (48 k-points, spin-polarised) on 4 vCPUs (Intel Xeon).", "r²SCAN+rVV10 relaxation (12 atoms, 48 k-points, 6 steps): 8 s on 16 vCPUs (AMD EPYC).", "r²SCAN+rVV10 single point with band energies (12 atoms, 48 k-points, bands at 52 k-points): 8 s on 16 vCPUs (AMD EPYC).", "r²SCAN+rVV10 single point with band energies (12 atoms, 48 k-points, bands at 8 k-points): 19 s on 4 vCPUs (Intel Xeon).", "Together these used 8.5 vCPU-minutes."]}}